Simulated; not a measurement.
{"formula": "ScIrPdAl", "space_group": "F-43m", "property": "optical response and colour of a metal", "method": {"name": "r²SCAN", "program": "dft", "known_error": "In our tests on 21 metals, its reflectance near 633 nm missed the measured one by 4 percentage points in the median, but by 19 to 28 in copper, TiN and AuAl₂, and in an earlier test by 38 in VN."}, "notes": ["The spectrum is that of independent particles, without local fields or spin–orbit coupling. The free electrons' damping isn't calculated, but taken as 0.1 eV. The transitions between bands are smeared by 0.1 eV, and their lifetimes, which would smooth peaks and dips, are left out.", "A reflectance is a flat surface's at normal incidence, and the colour is that of its mirror reflection in daylight. They and ε are means over polarisations. The film is free-standing and has that mean ε, and the sunlight is AM1.5G. The sphere is far smaller than the wavelength, and a value for a range is a mean over photon energy. The dip is the lowest clear local minimum from 390 to 750 nm, and its place is only rough.", "The lowest plasmon is taken as the first energy at which ε₁ rises through zero with an ε₂ under 2, or under 5 if that zero is sharp. The strongest peak of energy loss can lie far higher. Over 8 eV ε₁ often grazes zero, so the plasmon can be many eV wide, and another zero could have counted. Its energy hasn't been tested against measurement."], "structure": {"cell": {"a": 6.274}, "sites": [["Sc", "4a", 0, 0, 0], ["Ir", "4c", 0.25, 0.25, 0.25], ["Pd", "4d", 0.75, 0.75, 0.75], ["Al", "4b", 0.5, 0.5, 0.5]], "relaxed_in": "r²SCAN", "starting_structure": "a calculated one from the Alexandria database"}, "values": {"unscreened_plasma_energy_of_free_electrons_eV": 5.89, "lowest_plasmon_eV": 15.56, "interband_onset_eV": null, "reflectance_percent": {"450 nm": 33, "550 nm": 41, "633 nm": 48, "650 nm": 50}, "permittivity_at_633_nm": {"ε1": -2.7, "ε2": 9.3}, "dip_in_reflectance": {"wavelength_nm": 460, "reflectance_percent": 33}, "interband_ε2": {"0.5 eV": 30, "0.75 eV": 39, "1 eV": 41, "1.25 eV": 17, "1.5 eV": 9.6, "2 eV": 9.1, "3 eV": 10, "5 eV": 12}, "plasmonic_quality_−ε1/ε2_at_633_nm": 0.29, "colour_CIELAB": {"L*": 71, "a*": 6, "b*": 9, "C*": 11}, "sunlight_absorbed_by_an_opaque_piece_percent": 40, "daylight_through_a_10_nm_film_percent": 45, "absorption_of_a_small_sphere_in_water_um2_per_um3": {"400 to 700 nm": 22, "700 to 1350 nm": 6.2}, "mean_interband_ε2_from_800_to_2500_nm": 29}, "ground_state": {"method": "r²SCAN", "program": "dft", "energy_above_hull_meV_per_atom": 27, "magnetic_order": "none"}, "notes_on_the_results": {"notes": ["The mean ε₁ first rises through zero at 2.32 eV, but with an ε₂ of 8.0 that is too damped to count as a plasmon. The lowest zero that is sharp, or has little loss, is the plasmon at 15.56 eV.", "Up to 8 eV, the mean ε₂ of the transitions between bands has local peaks of 47 at 0.9 eV, 11 at 4.0 eV and 15 at 5.2 eV. It is already over 1 at 0.3 eV, the lowest energy that is looked at, so no onset is given. A clear window, in which it stays under 1 just above the plasmon, is looked for only where the plasmon lies under 5 eV.", "Between 0.5 and 5 eV, a small sphere of it in water absorbs with its most prominent peak at 2.28 eV, where its cross-section for each volume is 26 μm² per μm³ and ε is −0.47 + 8.2i. The sphere's plasmon needs ε₁ near −3.5 and a small ε₂."]}, "run_times": {"this_property": ["r²SCAN single point with independent-particle optics (4 atoms, 1,024 k-points, 61 bands, k·p interpolation between the k-points): 24 s on 4 vCPUs (AMD EPYC)."]}}